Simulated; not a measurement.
{"formula": "Sc3GaTe6", "space_group": "Cmc2_1", "property": "point defect", "of": {"defect": "Te on Ga's site"}, "method": {"name": "r²SCAN+rVV10 supercell at one k-point, searched from several starting structures in PBEsol, corrected for its size, and set against HSE06's band edges", "program": "VASP 6.6.1, with our DFT code for the band edges and the permittivity, and pydefect 0.10.1 for the correction", "known_error": "This sort of defect wasn't checked systematically, but donors' levels deeper than 0.1 eV were 0.4 eV from measured ones on average, and anion vacancies' 0.6 eV; formation energies were 0.5 eV off for Schottky and Frenkel pairs, nearly all in halides, and a like calculation of neutral oxygen vacancies was 0.8 eV off."}, "notes": ["Charges from +3 to −1 were calculated, in a supercell of 60 atoms whose images lie 11.5 Å apart. There, at one mean-value k-point, away from Γ, VASP relaxed 16 defect structures with PBEsol, and then, with r²SCAN+rVV10, the best at each charge that the defect held. A relaxation stops, often at its first step in the second functional, once it is predicted to gain under 4 meV more in the first or 8 meV in the second, and that gain is counted. One that runs out of steps may have up to 50 meV left. The size correction (after Kumagai and Oba) uses a static permittivity of 18 to 20 by axis.", "The remaining notes are on the crystal's structure and ground state.", "Without spin–orbit coupling, a narrow gap in r²SCAN+rVV10 of a compound of Sb, Te, Hg or Tl can be too wide as well as too narrow."], "caution": "Some of these results are doubtful; see the notes after them.", "structure": {"cell": {"a": 11.577, "b": 14.314, "c": 6.951}, "sites": [["Sc", "4a", 0, 0.0924, 0], ["Sc", "8b", 0.1815, 0.4036, 0.11], ["Ga", "4a", 0, 0.2938, 0.6392], ["Te", "4a", 0, 0.2793, 0.267], ["Te", "4a", 0, 0.462, 0.7975], ["Te", "8b", 0.1648, 0.039, 0.3017], ["Te", "8b", 0.1721, 0.225, 0.8374]], "relaxed_in": "r²SCAN+rVV10", "starting_structure": "a calculated one from the Alexandria database"}, "values": {"host_band_gap_eV": 1.05, "stable_charges": [1, -1], "further_charges_may_be_stable": true, "transition_levels": [{"charges": "+1/-1", "above_valence_band_eV": 0.09, "below_conduction_band_eV": 0.97}], "formation_energy_with_fermi_level_at_valence_band_top_eV": {"+1": 1.03, "0": 1.14, "-1": 1.21}, "formation_energy_with_fermi_level_in_mid_gap_eV": 0.68, "growth_for_these_energies": {"favours_the_defect": "most", "chemical_potentials_from_elements_at_0_K_eV": {"Te": -0.01, "Ga": -0.97}, "in_equilibrium_with": ["the phases into which the crystal would decompose, in its place", "solid Sc₂Te₃ from the Materials Project", "solid Ga₂Te₅ from the Materials Project"]}, "opposite_growth": {"chemical_potentials_from_elements_at_0_K_eV": {"Te": -0.32, "Ga": -0.51}, "in_equilibrium_with": ["the phases into which the crystal would decompose, in its place", "solid Sc₂Te₃ from the Materials Project", "solid GaTe from the Materials Project"], "adds_to_formation_energy_eV": 0.76}}, "ground_state": {"method": "r²SCAN+rVV10", "program": "our DFT code", "energy_above_hull_meV_per_atom": 108, "magnetic_order": "none"}, "notes_on_the_results": {"notes": ["Aligned by the mean electrostatic potential, HSE06's valence-band top lies 0.17 eV below r²SCAN+rVV10's, and its conduction-band bottom 0.23 eV above r²SCAN+rVV10's, whose gap is 0.65 eV with the supercell's settings. These values leave out spin–orbit coupling, which narrows the ground state's gap by 0.07 eV. Unless it is said below, a deep level stays put while those edges move, so its depth changes by that edge's shift.", "The level (+1/−1) takes more than one electron at once, but there the charge 0 lies 0.02 eV higher, so near that a negative U isn't shown.", "At a charge of +1, it has 4 Te at 2.89 to 2.97 Å, where Ga had 4 Te at 2.60 to 2.65 Å. At a charge of −1, it has 3 Te at 2.82 to 3.04 Å and 1 Sc at 3.16 Å, where Ga had 4 Te at 2.60 to 2.65 Å, and lies 1.0 Å off the site.", "These energies put the crystal 108 meV per atom above its competing phases of other formulas, so it is taken as level with them, which narrows the chemical potentials' range or fixes them.", "No growth is in equilibrium with so unstable a crystal. Its own atoms' chemical potentials are on average 0.11 eV higher than those that are used, and one element's may be several times that, which would shift the formation energies, but not the levels.", "The level (+1/−1) lies so near the valence-band top that the charge +1 may not be stable. Only the nearest neighbours are listed, so longer bonds may be left out."]}, "run_times": {"this_property": ["Our DFT code, r²SCAN single point, 2 runs (20 atoms): 39 s (16 k-points) and 1.7 min (64 k-points) on 4 vCPUs (Intel Xeon).", "Our DFT code, r²SCAN single point with band energies, 2 runs (20 atoms, 48 k-points): 62 s (bands at 20 k-points) and 2.0 min (bands at 67 k-points) on 16 vCPUs (AMD EPYC).", "Our DFT code, r²SCAN single point with band energies, 2 runs (20 atoms): 1.7 min (54 k-points, bands at 4 k-points) and 2.2 min (48 k-points, bands at 7 k-points) on 4 vCPUs (Intel Xeon).", "Our DFT code, HSE06 single point with band energies (20 atoms, 36 k-points, bands at 3 k-points): 5.1 min on 32 vCPUs (Intel Xeon).", "Our DFT code, r²SCAN DFPT Γ-point phonons, permittivity and Born charges with their ground state (20 atoms, 64 k-points, 240-point k-mesh for the field's response in a reduced basis): 1.9 h on 16 vCPUs (AMD EPYC).", "pydefect, finite-size charge corrections, 15 runs: 2 to 4 s each on 4 vCPUs (AMD EPYC), summing to 42 s.", "Its runs, timed or not, include those on the perfect crystal, and any on an element, but not those behind its hull of competing phases."]}}